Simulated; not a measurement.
{"formula": "CsFeOsO6", "space_group": "P312", "property": "relaxed structure and formation energy", "method": {"name": "r²SCAN+U (U = 2.5 eV on Fe)", "program": "dft", "known_error": "On oxides and halides with a U in our tests, it missed measured formation enthalpies by 0.03 eV per atom and volumes by 1% on average. Its competing phases and elements may have used any of our builds. Put on one zero, their energies agreed within 0.13 meV per atom in nine of ten, but about one magnetic run in fifty ended in another state."}, "notes": ["A learned potential took the relaxation's first steps, and DFT finished it. No distortion of lower symmetry was looked for, except any that an order of spins or orbitals brings, so the crystal may be unstable against one.", "The values with spin–orbit coupling rest on a further run, with no atom moved and the spins started along c. All the others leave it out.", "The hull is built from a list of measured and predicted phases of these elements, in the same method. Most of those were relaxed by a learned potential and then loosely by DFT, which in a few left the potential's cell as it was.", "The energies of the metals with a U, and of O₂, F₂ and Cl₂, each have a shift that is fitted to measured formation enthalpies.", "The formation energy is relative to bcc Cs, Fe's fitted energy, hcp Os and O₂'s fitted energy.", "Our list of phases has no other structure of this formula, so none was compared.", "Its gap is called direct or indirect in the zone of the magnetic cell, which is twice as large as the crystal's primitive cell and folds its bands.", "In our tests on oxides, the gap in r²SCAN with a U missed measured ones by 0.5 eV on average, and was about as often too wide as too narrow.", "r²SCAN+U can choose the wrong magnetic order, or give one to a crystal that really has none."], "values": {"formation_energy_eV_per_atom": -1.389, "energy_above_hull_meV_per_atom": 124, "band_gap_eV": 0.76, "gap_is_direct": false, "least_direct_gap_eV": 0.82, "density_g_per_cm3": 5.05, "volume_Å3_per_atom": 17.34, "magnetic_order": "antiferromagnetic", "kind_of_order_is_decided_in_this_method": true, "net_moment_μB_per_formula_unit": 0.0, "formation_energy_with_spin_orbit_eV_per_atom": -1.388, "band_gap_with_spin_orbit_eV": 0.72, "dimensions_of_bonding": 3, "is_polar": false, "nearest_neighbours_Å": {"Os–O": 1.85, "Fe–O": 2.01, "Cs–O": 3.06}, "neighbours": {"Cs": "6 O at 3.06 Å [6 more O at 3.81 Å]", "Fe": "6 O at 2.01 Å", "Os": "6 O at 1.85 Å [OsO₆ octahedron, angles 80 to 104°]", "O": "1 Os at 1.85 Å, 1 Fe at 2.01 Å (Os–O–Fe 103°) and 1 Cs at 3.06 Å"}, "shortest_distances_of_other_pairs_Å": {"Fe–Os": 3.03}, "lowest_mixture_of_other_formulas": [{"formula": "Cs2Os2O9", "space_group": "P1", "share_of_atoms": 0.722, "formation_energy_eV_per_atom": -1.44, "structure_is_from": "our own calculations"}, {"formula": "Fe2O3", "space_group": "R-3c", "share_of_atoms": 0.278, "formation_energy_eV_per_atom": -1.703, "structure_is_from": "the Materials Project"}], "energy_above_that_mixture_meV_per_atom": 124}, "structure": {"cell": {"a": 5.245, "c": 6.551}, "sites": [["Cs", "1a", 0, 0, 0], ["Fe", "1d", "1/3", "2/3", 0.5], ["Os", "1f", "2/3", "1/3", 0.5], ["O", "6l", 0.4164, 0.0221, 0.6654]], "relaxed_in": "r²SCAN+U (U = 2.5 eV on Fe)", "before_relaxation": {"source": "a calculated one from the Alexandria database", "space_group": "P312", "cell": {"a": 5.311, "c": 6.627}, "sites": [["Cs", "1a", 0, 0, 0], ["Fe", "1d", "1/3", "2/3", 0.5], ["Os", "1f", "2/3", "1/3", 0.5], ["O", "6l", 0.4136, 0.0215, 0.6652]]}}, "notes_on_the_results": {"notes": ["Through its 6 O, Fe shares edges with 3 Os. Through its 6 O, Os shares edges with 3 Fe. That count leaves out Cs.", "Occupations of the d shells' natural orbitals, out of 1 for each spin, with U = 2.5 eV on Fe: Fe, majority 0.99 × 3, 0.98 × 2 and minority 0.27 × 2, 0.10 × 2, 0.07."]}, "run_times": {"relaxation_and_ground_state": ["The learned potential PET-OMat, first guess at the structure, which DFT may not use (9 atoms): 8 s on 4 vCPUs (AMD EPYC).", "r²SCAN+U single point, 9 runs: from 11 s (9 atoms, 81 k-points, light settings) to 59 s (9 atoms, 288 k-points, spin-polarised) on 4 vCPUs (Intel Xeon), summing to 4.4 min.", "r²SCAN+U single point, 3 runs (18 atoms, spin-polarised): from 9 s (48 k-points, light settings) to 20 s (162 k-points) on 16 vCPUs, summing to 40 s.", "r²SCAN+U relaxation (9 atoms, 150 k-points, spin-polarised, 5 steps): 14 s on 16 vCPUs (Intel Xeon).", "r²SCAN+U single point (9 atoms, 81 k-points, spin-polarised): 81 s on 4 vCPUs (Intel Xeon).", "r²SCAN+U single point with band energies, 4 runs (18 atoms, spin-polarised): from 16 s (36 k-points, bands at 14 k-points) to 84 s (162 k-points, bands at 145 k-points) on 16 vCPUs (Intel Xeon), summing to 3.0 min.", "r²SCAN+U+SOC single point with band energies (18 atoms, 36 k-points, bands at 14 k-points): 33 s on 16 vCPUs (Intel Xeon).", "Together these used 96 vCPU-minutes."]}}